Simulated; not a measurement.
{"formula": "Sr4InBi", "space_group": "Pmmn", "property": "Bader charges", "method": {"name": "r²SCAN, with Bader's analysis of the density", "program": "our DFT code", "known_error": "In our tests on over 100 crystals, our DFT code's and VASP's mean charges of an element differed by 0.01 e in the median, and by about 0.3 e at most, in perchlorates, where our DFT code's match a calculation with all the electrons."}, "notes": ["Sites are numbered by element in the order of the structure's list, and are given only where an element's atoms differ by 0.05 e or more.", "A Bader charge is not an oxidation state: in a salt it's usually smaller, and in an alloy it also counts how the atoms share the space.", "Our own script averages the atoms' charges, and gives any maximum of the density on a bond between two like atoms of a non-metal or metalloid to those atoms.", "Electrons between the atoms, as in an electride, count as an atom's unless the density has a maximum there.", "The values leave out spin–orbit coupling."], "values": {"mean_charges_e": {"Sr": 1.2, "In": -2.68, "Bi": -2.13}, "charges_of_unlike_sites_e": {"Sr1": 1.25, "Sr2": 1.2, "Sr3": 1.18}, "mean_basin_volumes_Å3": {"Sr": 24.5, "In": 63.6, "Bi": 64.1}}, "structure": {"origin_choice": 2, "cell": {"a": 5.788, "b": 7.797, "c": 10}, "sites": [["Sr", "2a", 0.25, 0.25, 0.0905], ["Sr", "2b", 0.25, 0.75, 0.4199], ["Sr", "4e", 0.25, 0.5018, 0.7376], ["In", "2a", 0.25, 0.25, 0.4158], ["Bi", "2b", 0.25, 0.75, 0.079]], "relaxed_in": "r²SCAN", "starting_structure": "a calculated one from the Alexandria database"}, "ground_state": {"method": "r²SCAN", "program": "our DFT code", "energy_above_hull_meV_per_atom": 54, "magnetic_order": "none"}, "run_times": {"this_property": ["Our DFT code, r²SCAN single point with Bader charges (12 atoms, 200 k-points): 15 s on 16 vCPUs (AMD EPYC)."]}}